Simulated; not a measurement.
{"formula": "SrMgPdSn2", "space_group": "P4/nmm", "property": "Mössbauer parameters", "of": {"nucleus": "119Sn"}, "method": {"name": "r²SCAN", "program": "dft", "known_error": "In our tests its isomer shifts missed 27 measured ones by 0.12 mm/s on average, and its splittings were typically a quarter off, and too large for tin(II)."}, "notes": ["The parameters are for atoms at rest. Velocities are for the γ ray of 23.87 keV. The splitting has the sign of eQVzz, for the excited level's tabulated quadrupole moment Q of −132 mb (Stone, IAEA, INDC(NDS)-0833, 2021). A site's number counts its element's sites in the structure's order.", "The isomer shift is against CaSnO₃ or SnO₂, from the density at the nucleus by a straight line that is fitted to the measured shifts of 27 sites. How well it ranks similar crystals hasn't been tested.", "Spin–orbit coupling is left out, which can move the gradients at and beside Sn. In our tests it moved some heavy elements' by next to nothing, and Bi's in Bi₂Se₃ by over half."], "structure": {"origin_choice": 2, "cell": {"a": 4.652, "c": 11.728}, "sites": [["Sr", "2c", 0.25, 0.25, 0.2649], ["Mg", "2a", 0.75, 0.25, 0], ["Pd", "2c", 0.25, 0.25, 0.6194], ["Sn", "2b", 0.75, 0.25, 0.5], ["Sn", "2c", 0.25, 0.25, 0.8466]], "relaxed_in": "r²SCAN", "starting_structure": "a calculated one from the Open Quantum Materials Database"}, "values": {"sites": {"Sn1": {"isomer_shift_mm_per_s": 1.92, "quadrupole_splitting_mm_per_s": 0.94, "Vzz_1e21_V_per_m2": -11.4, "asymmetry": 0, "Vzz_axis": "along c"}, "Sn2": {"isomer_shift_mm_per_s": 1.92, "quadrupole_splitting_mm_per_s": -0.15, "Vzz_1e21_V_per_m2": 1.87, "asymmetry": 0, "Vzz_axis": "along c (towards a neighbouring Pd)"}}, "mean_isomer_shift_mm_per_s": 1.92}, "ground_state": {"method": "r²SCAN", "program": "dft", "energy_above_hull_meV_per_atom": 8, "magnetic_order": "none"}, "notes_on_the_results": {"notes": ["By Löwdin's projections, Sn1's valence shell holds 1.39 s and 2.70 p electrons, of which the p orbital along the axis of Vzz holds 1.03 electrons, and the two across it 0.83 each on average; Sn2's valence shell holds 1.51 s and 3.69 p electrons, of which the p orbital along the axis of Vzz holds 1.20 electrons, and the two across it 1.25 each on average. These counts move charge from anions to cations, so they compare only between sites with like neighbours, and to about 0.03 electron. In our tests an imbalance of under 0.2 electron followed the gradient poorly. In a few test crystals an s electron was worth about +3.6 mm/s of shift, and a p electron −0.4."]}, "run_times": {"this_property": ["r²SCAN single point with electric field gradients, 2 runs (10 atoms): 9 s (726 k-points) and 18 s (1,568 k-points) on 16 vCPUs (AMD EPYC).", "r²SCAN single point (10 atoms, 384 k-points): 27 s on 4 vCPUs (AMD EPYC).", "Together these used 9.0 vCPU-minutes."]}}